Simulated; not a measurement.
{"formula": "Ca3Ru4Ga4", "space_group": "I-43m", "property": "Mössbauer parameters", "of": {"nucleus": "99Ru"}, "method": {"name": "r²SCAN", "program": "dft", "known_error": "In our tests its isomer shifts missed 11 measured ones by 0.06 mm/s on average, of a range of 1.9."}, "notes": ["The parameters are for atoms at rest. Velocities are for the γ ray of 89.4 keV. The coupling is eQVzz, for the excited level's tabulated quadrupole moment Q of +231 mb (Stone, IAEA, INDC(NDS)-0833, 2021).", "The isomer shift is against Ru metal, from the density at the nucleus by a straight line that is fitted to the measured shifts of 11 sites. Four of those are complex ions, which we calculated in salts of our own choice. We haven't compared this nucleus's calculated couplings with measured ones."], "values": {"sites": {"Ru": {"isomer_shift_mm_per_s": -0.2, "quadrupole_coupling_mm_per_s": -0.52, "Vzz_1e21_V_per_m2": -6.77, "asymmetry": 0, "Vzz_axis": "along ⟨111⟩ (towards a neighbouring Ga)"}}}, "structure": {"cell": {"a": 7.624}, "sites": [["Ca", "6b", 0, 0.5, 0.5], ["Ru", "8c", 0.1218, 0.1218, 0.1218], ["Ga", "8c", 0.3044, 0.3044, 0.3044]], "relaxed_in": "r²SCAN", "starting_structure": "a calculated one from the Open Quantum Materials Database"}, "ground_state": {"method": "r²SCAN", "program": "dft", "energy_above_hull_meV_per_atom": 14, "magnetic_order": "none"}, "notes_on_the_results": {"notes": ["By Löwdin's projections, Ru's d orbitals hold 7.49 electrons, and dxy + dx²−y² − (dxz + dyz)/2 − dz² is +0.18, with z along the axis of Vzz. These counts move charge from anions to cations, so they compare only between sites with like neighbours, and to about 0.03 electron. A positive imbalance makes Vzz more positive, but uneven p orbitals, which aren't counted, often outweigh it."]}, "run_times": {"this_property": ["r²SCAN single point with electric field gradients, 2 runs (11 atoms): 16 s (8×8×8 k-mesh) and 23 s (10×10×10 k-mesh) on 4 vCPUs (AMD EPYC).", "r²SCAN single point (11 atoms, 8×8×8 k-mesh): 26 s on 4 vCPUs (AMD EPYC).", "Together these used 4.3 vCPU-minutes."]}}